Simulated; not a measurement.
{"step": "CpH* → (Cp)* + H*", "abbreviations": {"CpH": "cyclopentadiene, C5H6", "Cp": "cyclopentadienyl, C5H5"}, "face": "Mo(321)", "about": "Part of a network of reactions for the thermal atomic layer deposition of Mo on itself. The slab was cut from the crystal at rev-vdW-DF2's lattice (a = 3.149 Å), and is 8.2 Å thick, with its lowest 45% of atoms held. It has narrow (110) terraces, between close-packed steps. In rev-vdW-DF2's tests of this slab with Cl, CO and an adatom, a finer k-mesh than the energies' moved an energy of adsorption by up to 0.02 eV (0.9%), a wider cell (where the site was the same) by 0.010 eV (0.5%), and more held layers by 0.007 eV (0.4%), where the percentages are of those energies' mean size.", "method": "Plane-wave PAW DFT in our DFT code. rev-vdW-DF2 made the structures and vibrations, from starts that learned potentials proposed, and r²SCAN+rVV10, optB88-vdW and RPBE are single points on those structures. optB88-vdW is close kin to rev-vdW-DF2, so their agreement shows little, and RPBE has no dispersion, so it binds large fragments too weakly. A star marks what is adsorbed. Each fragment is alone in its cell on a clean face, where a film that grows is crowded and rough. Energies are electronic, with no zero-point energy unless they say so. The slab is Mo66, with its lowest 30 atoms held, in a cell of 1.11 nm² by 25 Å, with a dipole correction. Its k-mesh is 2×2 shifted for structures and 3×3 for energies, which are extrapolated from a Gaussian smearing of 0.2 eV. Each energy had a search for lower electronic states. rev-vdW-DF2's also tested for a magnet, and the other methods have spin only where it found one. Wavenumbers are with the slab held still, so by the reduced mass the stretch of a bond to one of its atoms is too low, by up to about half where that atom is much the lighter. Reactants and products are each at their lowest found, and apart, from runs that aren't among those timed here. Free molecules and solids were relaxed in rev-vdW-DF2 too, in cells and meshes of their own, and each method has one cutoff for them and the slab. Atoms count as bonded within 1.22 times the sum of their covalent radii plus 0.1 Å, and hollows of different stacking aren't told apart.", "search": "The learned potential PET-MAD began 18 scans and 40 guesses with the bonds half made, and refined the lowest, which it also tried at 24 other places. Another learned potential climbed from 32 copies of the lowest tops. DFT tried 4 of the lowest paths, and a lower one may exist. Moves between sites and conformers are taken to be faster than the step. One calculator jumped between all these structures, which is the likely cause of any warning on its trajectory's energy.", "known_errors": ["Against 15 barriers of small molecules on Ru, Rh, Ir and NiAl, derived from measurements (three are those of functionals that match molecular beams, one of them RPBE), the mean absolute error was 0.41 eV (46% of the mean size) in rev-vdW-DF2, 0.50 (55%) in r²SCAN+rVV10, 0.35 (39%) in optB88-vdW and 0.16 (18%) in RPBE. On average rev-vdW-DF2 put the 7 from the gas 0.56 eV (77%) too low, the 5 splittings on the surface 0.29 eV (31%) too low and the 3 recombinations 0.28 eV (22%) too high. In rev-vdW-DF2, 29 differences between them of over 0.2 eV (0.87 on average) were 58% off, and 86% had the right sign. So rev-vdW-DF2 missed our pass mark (0.2 eV and 25%, with differences under 50% off and 85% right in sign). RPBE met it. Trends between faces are barely tested. No measured case had a halogen, a precursor or a large ligand, or was on Mo or a silicide.", "A random 162 steps were searched again on PET-MAD alone, about three times as hard and from another seed. In rev-vdW-DF2 its top was over 0.1 eV lower (about 14% of a typical barrier) in 24, and that much higher in 11. Only 10 of the lower ones were converged saddles that lead to the products, and those were at most 0.5 eV lower.", "As a test of the program alone, VASP made r²SCAN+rVV10 single points on the same structures for 1099 steps of smaller fragments without spin. Its barriers differed from our DFT code's by a mean 0.004 eV (0.6% of their mean size), and by at most 0.03."], "outcome": "The top is a saddle that was converged on DFT's forces, with a negative curvature along its mode. DFT relaxations from its two sides gave the structures before and after it. Those could stop at 0.05 eV/Å, so either may be a shelf and no true minimum.", "top_above_the_reactants_eV": {"rev-vdW-DF2": 0.32, "r²SCAN+rVV10": 0.33, "optB88-vdW": 0.35, "RPBE": 0.31, "range": "0.04 eV, 12% of their mean size (0.03 eV without RPBE)"}, "top_above_the_free_molecule_eV": {"rev-vdW-DF2": -2.29, "r²SCAN+rVV10": -2.62, "optB88-vdW": -2.13, "RPBE": -1.1, "range": "1.52 eV, 75% of their mean size (0.49 eV without RPBE)", "signs": "agree"}, "reaction_energy_eV": {"rev-vdW-DF2": -1.05, "r²SCAN+rVV10": -1.17, "optB88-vdW": -1.09, "RPBE": -1.12, "range": "0.12 eV, 11% of their mean size (0.12 eV without RPBE)", "signs": "agree"}, "rates": {"about": "By transition-state theory, at kT/h over the highest in free energy of the top and the two sides, with no tunnelling, diffusion or count of equivalent paths. Where two fragments meet, a constant is per site, and is to be multiplied by both coverages. The adsorbate's atoms vibrate harmonically on a rigid slab, with imaginary modes and those under 50 cm⁻¹ raised to that, which understates the entropy of what is loosely bound.", "°C": [200, 300, 400], "forward": {"rev-vdW-DF2_zero_point_change_to_the_top_eV": -0.06, "rev-vdW-DF2_prefactor_over_the_top_at_300_°C_per_s": "1.1e+13", "log10_rate_constant_per_s": {"rev-vdW-DF2": [10.2, 10.7, 11.1], "r²SCAN+rVV10": [10.1, 10.7, 11.1], "optB88-vdW": [9.9, 10.5, 10.9], "RPBE": [10.3, 10.8, 11.2], "range": [0.4, 0.3, 0.3], "range_without_RPBE": [0.3, 0.2, 0.2]}}, "backward": {"rev-vdW-DF2_zero_point_change_to_the_top_eV": 0.0, "rev-vdW-DF2_prefactor_over_the_top_at_300_°C_per_s": "4.3e+12", "log10_rate_constant_per_s": {"rev-vdW-DF2": [-2.1, 0.5, 2.3], "r²SCAN+rVV10": [-3.4, -0.6, 1.4], "optB88-vdW": [-2.8, -0.1, 1.8], "RPBE": [-2.6, 0.0, 1.9], "range": [1.3, 1.1, 0.9], "range_without_RPBE": [1.3, 1.1, 0.9]}}, "from_the_gas": {"about": "Of an ideal gas that is trapped at every collision, and then either leaves or takes this step, on 15 sites a nm².", "collisions_per_site_and_s_at_10_Pa": [9900.0, 9000.0, 8300.0], "log10_chance_per_collision": {"rev-vdW-DF2": [0.0, 0.0, 0.0], "r²SCAN+rVV10": [0.0, 0.0, 0.0], "optB88-vdW": [0.0, 0.0, 0.0], "RPBE": [0.0, 0.0, 0.0], "range": [0.0, 0.0, 0.0], "range_without_RPBE": [0.0, 0.0, 0.0]}}}, "in_rev-vdW-DF2": {"apart": {"CpH*": "C to 1 Mo; C to 2 Mo (×3)", "(Cp)*": "C to 1 Mo (×4); C to 2 Mo", "H*": "H to 2 Mo"}, "along_the_path": {"before": {"eV_against_the_top_on_the_structures_mesh": -0.28, "parting_C7–H9_Å": 1.1, "bonded": "C to 1 Mo (×3); C to 2 Mo (×2)"}, "top": {"eV_against_the_top_on_the_structures_mesh": 0.0, "parting_C7–H9_Å": 1.21, "bonded": "C to 1 Mo (×4); H to 1 Mo; C to 2 Mo"}, "after": {"eV_against_the_top_on_the_structures_mesh": -1.02, "parting_C7–H9_Å": 2.65, "bonded": "C to 1 Mo (×4); H to 3 Mo; C to 2 Mo"}}, "at_the_top": {"bonds_to_the_slab_Å": {"C1–Mo(s)": [2.37], "C3–Mo(s)": [2.4], "C5–Mo(s)": [2.3], "C7–Mo(s)": [2.28], "H9–Mo(s)": [2.04], "C10–Mo(s)": [2.24, 2.49]}, "own_bonds_Å": {"C1–C3": 1.42, "C3–C5": 1.42, "C5–C7": 1.5, "C7–H9": 1.21, "C1–C10": 1.45, "C7–C10": 1.52}, "bader_charge_e": -0.54, "bader_charges_e": {"C1": -0.13, "C3": -0.1, "C5": -0.22, "C7": -0.09, "C10": -0.29}, "work_function_eV": {"clean": 4.45, "with_it": 3.75}, "d_band_centre_of_the_bonded_atoms_when_clean_eV": -0.15, "largest_move_of_a_slab_atom_Å": 0.25, "wavenumbers_cm-1": "204i 72 92 102 258 320 366 528 690 734 750 778 790 856 862 887 919 980 1021 1031 1043 1172 1206 1294 1361 1378 1426 1819 2825 2955 3061 3104 3120", "structure_Å": "C1 0.00 0.00 2.18; H2 -0.26 -1.06 2.25; C3 -0.90 1.08 2.34; H4 -1.98 0.98 2.48; C5 -0.20 2.32 2.26; H6 -0.60 3.30 2.54; C7 1.27 2.03 2.15; H8 1.98 2.54 2.81; H9 1.66 2.49 1.10; C10 1.34 0.52 2.01; H11 2.25 -0.06 2.26; Mo(s) 0.23 1.32 0.24; Mo(s) 2.32 -0.61 0.02"}}, "notes": ["No barrier was sought between the gas and its adsorbed state."], "run_times": ["a search for a fragment's poses with the learned potential PET-MAD (77 atoms): 459 s on 16 vCPUs (Intel Xeon).", "a search for a step's saddles with the learned potential PET-MAD (77 atoms): 701 s on 16 vCPUs (Intel Xeon).", "rev-vdW-DF2 search for a saddle and its ends in our DFT code, with the learned potential PET-MAD choosing the steps, 2 runs (77 atoms): 495 to 1,119 s each on 16 vCPUs (AMD EPYC).", "rev-vdW-DF2 relaxation of a slab in our DFT code (66 atoms): 29 s on 16 vCPUs (AMD EPYC).", "rev-vdW-DF2 single point on a slab in our DFT code, with a search for lower electronic states, 3 runs (66 to 77 atoms): 16 to 377 s each on 16 vCPUs (AMD EPYC).", "r²SCAN+rVV10 single point on a slab in our DFT code, with a search for lower electronic states, 2 runs (66 to 77 atoms): 117 to 237 s each on 16 vCPUs (AMD EPYC).", "optB88-vdW single point on a slab in our DFT code, with a search for lower electronic states, 2 runs (66 to 77 atoms): 36 to 64 s each on 16 vCPUs (AMD EPYC).", "RPBE single point on a slab in our DFT code, with a search for lower electronic states, 2 runs (66 to 77 atoms): 34 to 119 s each on 16 vCPUs (AMD EPYC, Intel Xeon).", "searches for saddles and their ends with a learned potential, and not DFT (77 atoms): 29 s on one shared H100.", "rev-vdW-DF2 force constants of an adsorbate by finite differences in our DFT code, 2 runs (77 atoms): 573 to 2,039 s each on 16 vCPUs (AMD EPYC, Intel Xeon)."]}